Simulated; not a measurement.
{"formula": "HfZrCoCu", "space_group": "Amm2", "property": "orbital make-up of the electronic states", "method": {"name": "r²SCAN, with Löwdin's projections of the states", "program": "our DFT code", "known_error": "In our tests on 61 crystals, our DFT code and VASP agreed within 0.05 eV on a centre and 1 point on a share nine times in ten, but another choice of orbitals often changes a share by 10 to 60% of itself, and typically moves a centre by 0.1 eV, or by 0.3 for an early metal's d and 0.7 for a metal's p."}, "notes": ["Our DFT code projects the states on free atoms' orbitals, made orthogonal by Löwdin's method, and our own script averages over energy, so counts and shares are approximate.", "A shell's centre is the mean energy of the middle 80% of its filled states, over all its element's atoms, and its marks are the means around their 10% and 90% points. Its count includes its share of the bonds, so a formally empty shell has one too.", "Energies are from the Fermi level, and states are counted down to −12 eV, or −17 for Hf 5d and Zr 4d. A shell may have gaps between its marks, so its centre is a mean and needn't be a level. Weight in a distant band can pull a mark far out, and the centre too.", "Densities of states are of both spins, and are converged to about 5%, except beside narrow peaks and in dips. Those at the Fermi level are averaged over about 0.1 eV, so beside a steep edge they take in its tail.", "The rest of the states lies in shells that aren't named, such as most elements' outer s, or in no orbital, as between the atoms. Most metals' empty p shells aren't projected on, so their neighbours' counts and shares take in part of that weight.", "These states are calculated without spin–orbit coupling, which would split Hf 5d.", "The remaining notes are on the crystal's structure and ground state.", "r²SCAN puts the magnetic metals Cr, Fe and Co too low in energy beside many of their compounds, so one that has been made can seem unstable, most of all where that element is among its competing phases.", "r²SCAN can give a metal moments that are too large, or that the real one lacks, and can choose the wrong order."], "values": {"filled_shells": {"Hf 5d": {"electrons_per_atom": 3.2, "centre_eV": -2.14, "lower_mark_eV": -4.4, "upper_mark_eV": -0.4}, "Zr 4d": {"electrons_per_atom": 3.2, "centre_eV": -2.15, "lower_mark_eV": -4.6, "upper_mark_eV": -0.4}, "Co 3d": {"electrons_per_atom": 7.8, "centre_eV": -2.05, "lower_mark_eV": -3.4, "upper_mark_eV": -1.1}, "Cu 3d": {"electrons_per_atom": 9.6, "centre_eV": -3.91, "lower_mark_eV": -4.4, "upper_mark_eV": -2.8}}, "states_at_the_fermi_level_per_eV_per_atom": 0.62, "mean_states_per_eV_per_atom_in_ranges_from_the_fermi_level": {"−1.5 to 0 eV": 0.9, "−0.3 to 0 eV": 0.64, "0 to 0.3 eV": 0.67, "0 to 1.5 eV": 0.86}, "shares_at_the_fermi_level_percent": {"Zr 4d": 35, "Hf 5d": 26, "Co 3d": 13, "Cu 3d": 4, "the rest": 22}, "states_at_the_fermi_level_per_eV_per_atom_of_its_element": {"Hf 5d": 0.65, "Zr 4d": 0.87, "Co 3d": 0.33, "Cu 3d": 0.099}}, "structure": {"cell": {"a": 4.16, "b": 3.224, "c": 9.947}, "sites": [["Hf", "2a", 0, 0, 0], ["Zr", "2b", 0.5, 0, 0.2829], ["Co", "2b", 0.5, 0, 0.5564], ["Cu", "2a", 0, 0, 0.7199]], "relaxed_in": "r²SCAN", "starting_structure": "a calculated one from the Alexandria database"}, "ground_state": {"method": "r²SCAN", "program": "our DFT code", "energy_above_hull_meV_per_atom": 79, "magnetic_order": "antiferromagnetic"}, "notes_on_the_results": {"notes": ["Within 1.5 eV of the Fermi level the density of states, per eV and atom and averaged over about 0.1 eV, is highest (1.93) at the lower end of that range. Within 1.5 eV of the Fermi level it is lowest (0.61) at −0.05 eV."]}, "run_times": {"this_property": ["Our DFT code, r²SCAN single point with density of states (8 atoms, 12×12×12 k-mesh, 21×21×21 k-mesh for the density of states, spin-polarised): 3.4 min on 16 vCPUs (AMD EPYC)."]}}